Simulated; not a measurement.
{"material": "amorphous Si₇₄Ba₁₅B₁₁ oxide", "nominal_atomic_percent": {"B": 3.94, "Ba": 5.37, "O": 64.22, "Si": 26.48}, "how_its_cells_were_made": "The learned potential PET-MAD-S 1.6 cooled 6 melts of about 100 atoms (starting temperature 4300 to 4500 K) at 120 K/ps, with its pressure corrected to DFT's, to 45% of their starting temperature, and then to 300 K in a few ps. VASP, in r²SCAN+rVV10 without spin, then relaxed each glass's atoms and volume at 0 K. Springs kept the hot anions from pairing. So fast a quench leaves more disorder than a real glass has, and the composition may really crystallise or unmix.", "cells": 6, "density": {"method": "The volume that VASP's r²SCAN+rVV10 gave after the learned potential's quench.", "known_error": "It was 4% from the measured density (root mean square) in 45 oxide glasses and dense films.", "g_per_cm3": 2.81}, "thermal_conductivity": {"method": "Calculated by the harmonic theory of Allen and Feldman, in r²SCAN+rVV10 without spin, by our plane-wave PAW DFT code. That relaxed each cell's atoms again at its volume, to 0.003 eV/Å, and found its force constants by perturbation theory, at 500 eV and Γ. They were interpolated to 4×4×4 wavevectors, with the long-ranged forces of the Born charges. A mode's diffusivity sums its couplings to the others by the heat flux, and we gave that sum's delta function a Gaussian's standard deviation of 1.4 to 1.5 meV, which is four spacings of the lower half of the modes. The modes have Bose–Einstein statistics, and the structure is frozen at every temperature. Anharmonicity, the long free paths of sound waves, any electrons' heat and a film's interfaces are left out.", "known_error": "It usually reads low, and it failed its check on films. For about 55 bulk oxide glasses at room temperature, it gave a median 0.8 of the measured value, and 0.65 to 1.1 for eight in ten. About a quarter of those were measured as diffusivities, which we multiplied by our own heat capacities. For 19 oxide and nitride films the median was 0.8 too, but that range was 0.5 to 1.6, and it predicted the changes between one laboratory's films no better than assuming none. In–Zn and In–Ga–Zn oxides read 0.45 to 0.75, and no oxide of Hf or Zr could be checked. Other temperatures are nearly unchecked, and the cold values can be much lower still, as Si₃N₄'s was at 100 K.", "numerical_tests": "In tests on three to fourteen oxide cells each, other k-points, a higher cutoff or HSE06 moved the value at 300 K by under 2%. Twice the atoms moved Al₂O₃'s by 2%, and SiO₂'s by −1 ± 8%. VASP's force constants, with our own sum, agreed within 3% in two cells.", "at_300_k_w_per_m_k": 0.734, "its_standard_error_over_the_cells": 0.03, "by_cell_at_300_k_w_per_m_k": {"1": 0.753, "2": 0.731, "3": 0.684, "4": 0.665, "5": 0.723, "6": 0.845}, "thermal_diffusivity_at_300_k_mm2_per_s": 0.436, "by_temperature_w_per_m_k": {"100 K": 0.381, "150 K": 0.516, "200 K": 0.611, "250 K": 0.681, "300 K": 0.734, "400 K": 0.807, "500 K": 0.854, "600 K": 0.885}}, "minimum_thermal_conductivity": {"method": "Cahill and Pohl's formula, for comparison, with the speeds of sound from Voigt's averages of VASP's r²SCAN+rVV10 elastic constants. For those a learned potential proposed how the ions follow a strain.", "known_error": "For about 75 oxides and nitrides, the value at 300 K was a median 1.0 times the measured one, and 0.7 to 1.6 for eight in ten. Such cells' Young's moduli average about a fifth under the measured ones, so the speeds are probably a tenth low.", "longitudinal_and_transverse_speeds_km_per_s": [4.94, 2.84], "at_300_k_w_per_m_k": 0.88, "at_high_temperature_w_per_m_k": 0.97}, "thermodynamics": {"method": "Our harmonic sums over the same r²SCAN+rVV10 modes of our DFT code, at constant volume.", "known_error": "They weren't checked against measurements. They leave out anharmonicity, expansion, the glass transition and the configurational entropy.", "heat_capacity_j_per_g_k": {"100 K": 0.241, "150 K": 0.355, "200 K": 0.45, "250 K": 0.531, "300 K": 0.598, "400 K": 0.703, "500 K": 0.774, "600 K": 0.824}, "vibrational_entropy_at_300_k_j_per_k_and_mole_of_atoms": 16.1, "zero_point_energy_mev_per_atom": 100.0}, "vibrations": {"method": "Our sums over the same harmonic r²SCAN+rVV10 modes and Allen–Feldman diffusivities of our DFT code, with the cells pooled. A participation ratio is 1 where all atoms share a mode's energy equally.", "known_error": "They weren't checked against measurements. In four cells of various glasses, VASP's wavenumbers agreed within about 5 cm⁻¹ (root mean square). So small a cell describes the lowest band poorly, and overstates a localised mode's participation ratio.", "columns": ["per cent of the modes", "their mean diffusivity in mm²/s", "per cent of the conductivity at 300 K", "their mean participation ratio at Γ", "per cent of the infrared intensity at Γ, by the Born charges of every cell"], "by_wavenumber_per_cm": {"0 to 100": [9.6, 0.645, 23.1, 0.22, 0.5], "100 to 200": [12.2, 0.571, 25.2, 0.41, 1.2], "200 to 300": [11.2, 0.484, 18.1, 0.43, 1.4], "300 to 400": [11.6, 0.408, 14.1, 0.45, 3.6], "400 to 500": [11.4, 0.317, 9.4, 0.44, 9.5], "500 to 600": [5.3, 0.221, 2.6, 0.35, 2.8], "600 to 700": [5.1, 0.268, 2.4, 0.29, 2.9], "700 to 800": [6.5, 0.254, 2.3, 0.25, 4.5], "800 to 900": [4.5, 0.128, 0.7, 0.19, 5.1], "900 to 1000": [4.7, 0.081, 0.3, 0.1, 15.9], "1000 to 1100": [8.1, 0.182, 0.9, 0.19, 30.5], "1100 to 1200": [6.5, 0.227, 0.7, 0.18, 12.4], "1200 to 1300": [1.7, 0.173, 0.1, 0.07, 3.6], "1300 to 1400": [0.6, 0.061, 0.0, 0.03, 2.4], "1400 to 1500": [0.7, 0.064, 0.0, 0.02, 3.3], "1500 to 1600": [0.1, 0.027, 0.0, 0.02, 0.4]}}, "dielectric_response": {"method": "Perturbation theory in r²SCAN+rVV10 by our DFT code, on a shifted 2×2×2 mesh, with the ions' part from the harmonic modes at Γ. One soft mode can dominate that part in a cell, so these are medians over every cell.", "known_error": "These weren't themselves checked against measurements. In 356 oxide cells both constants were a median 2% above those of a method in VASP, whose static constant erred by about 25% against measured oxides. That one was 1.6 to 1.8 times too high for five of nine films with much La or Zr, and only 0.4 to 0.6 of the four highest measured constants, those of Nb₂O₅, SrTa₂O₆, LaLuO₃ and a bismuth borate.", "electronic_dielectric_constant": 2.36, "static_dielectric_constant": 5.69, "mean_born_charges_e": {"B": 2.21, "Ba": 2.55, "O": -1.68, "Si": 3.22}}, "run_times": ["r²SCAN+rVV10 relaxation, perturbation theory with a field and Allen–Feldman sums in our DFT code, 6 runs (98 to 103 atoms): 387 to 518 s each on 16 vCPUs (AMD EPYC)."]}